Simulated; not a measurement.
{"material": "amorphous SiO₂/largely crystalline HfO₂ with an oxide layer of 75% Sr and 25% Ga", "family": "dipole layers between amorphous silica and largely crystalline hafnia", "design": {"dopant": "Sr", "codopant": "Ga", "share": 25}, "added_cations_1e14_per_cm2": {"Ga": 1.81, "Sr": 5.44}, "method": "Learned potentials made this structure. NEP89 quenched the two films, and PET-MAD relaxed them, and then, with every mass set to 25 u, melted the middle of the stack at 5000 K, held it at 3200 K for 4.5 ps, cooled it to 1400 K in 9 ps and then to 100 K, and relaxed it. r²SCAN at 500 eV (PAW, Γ point, dipole correction) then relaxed it for up to 12 steps, towards 0.12 eV/Å. Atoms tagged 0 stayed where the potentials put them, and those tagged 2 moved as one body. The undoped stacks' and crystalline oxides' values were calculated beforehand in the DFT code, with the same PAW files. A threshold shift is the vacuum step of a blank, which is the same stack with a layer of HfO₂, less this stack's.", "check_against_measurements": "This method missed its check: for six elements, differences between mean shifts were 0.32 V off, where 0.25 was allowed and predicting no change gives 0.44. That supports a large change's direction, and not its size. The other quantities are unchecked. No measured shift was compared for Ga. Measured with Sr alone, in other stacks: the most negative of five caps of unknown dose (Kirsch et al., Applied Physics Letters, 2008), whose shifts were 0.25 to 0.6 V in size (Sivasubramani et al., VLSI Symposium 2007).", "limits": "There is no silicon channel, gate metal or fixed charge, and the layer was put at the interface by hand. The potentials have no explicit long-range electrostatics. PET-MAD's energies favour large dipoles more than r²SCAN's do, so it probably exaggerates differences between layers. The slab's free faces can set its gap. The melt's height is fixed by an assumed volume for each oxide, which the added thickness mostly repeats.", "note": "This is one small glass. Its step scatters from glass to glass by 0.6 to 1.2 V, depending on the layer, so only the mean of many is a prediction. A state's shares are as the DFT code divides it among the atoms, and another division would give other shares.", "zero_of_the_shifts": "The blank only adds HfO₂ to HfO₂, which should shift nothing, yet its vacuum step lies 0.26 ± 0.05 V from that of the stack with no layer, for an unknown cause. So the zero of these shifts is unsure by about that much, and those from the blank were mostly more negative than the measured ones.", "threshold_shift_of_all_cells_V": {"mean": -0.777, "standard_error": 0.074, "cells": 128, "mean_from_the_stack_with_no_layer": -0.512}, "r2SCAN": {"vacuum_step_hafnia_less_silica_eV": -1.299, "slab_gap_eV": 4.031, "highest_filled_state_shares": {"O": 0.94, "Si": 0.05, "Hf": 0.0, "Sr": 0.01, "Ga": 0.0}, "lowest_empty_state_shares": {"O": 0.57, "Si": 0.02, "Hf": 0.3, "Sr": 0.09, "Ga": 0.03}, "threshold_shift_V": -0.26, "largest_force_left_eV_per_angstrom": 0.409, "dopants": {"Ga": {"effective_coordination_number": 4.35, "oxygen_bond_angstrom": 1.889, "share_of_its_oxygens_on_Si": 0.33, "share_of_its_oxygens_on_Hf": 0.56}, "Sr": {"effective_coordination_number": 5.4, "oxygen_bond_angstrom": 2.556, "share_of_its_oxygens_on_Si": 0.41, "share_of_its_oxygens_on_Hf": 0.56}}, "Si_O_Si_bridges": 45, "oxygens_on_one_Si": 6, "O_O_bonds": 0}, "structure_from_the_learned_potentials": {"cell_angstrom": [10.5, 10.5, 29.0], "elements": "O O Si O O O O Si Si O O Si O O O Si O O Si Si Si O O Si O O O Si O O Si Si O O O O O Si Si O O O Si Si O O Si O O Si O O O O O O O O O Si O Si Si O O O O Si Si O O Si O Hf O Hf O Hf Hf O O Hf Hf O O O O Hf O O O O O O O Hf O Hf O Hf O Hf O O Hf O O Hf O O O Hf O Hf O O O O O Hf O O O Hf O O O O Hf Hf O Hf Hf Hf O O O Hf O O O O O Hf O Sr Ga Sr O O O O O O Ga Sr O Sr O Sr Sr", "tags": "01110100010100111001001000001100110001001010111011101010000110101111011111221112112122221122211211111212211122222222111112111212122112122221122211111111111111111", "positions_angstrom": [[2.293, 9.936, 7.278], [6.982, 10.317, 10.598], [6.541, 8.79, 11.04], [9.933, 3.649, 11.68], [10.026, 10.475, 7.484], [9.423, 6.242, 12.117], [7.614, 9.796, 6.175], [3.198, 8.731, 6.684], [0.568, 2.601, 8.751], [3.123, 2.459, 13.459], [9.346, 1.275, 5.387], [4.054, 10.0, 11.538], [1.461, 1.271, 8.759], [9.196, 4.045, 5.518], [5.587, 2.697, 12.588], [6.746, 6.151, 9.837], [6.961, 8.605, 12.606], [6.15, 9.936, 8.33], [1.002, 10.329, 8.178], [7.193, 2.67, 12.754], [3.392, 6.002, 7.56], [3.493, 7.612, 7.837], [7.617, 1.686, 13.918], [0.441, 7.893, 5.884], [5.853, 1.203, 6.369], [0.282, 7.858, 7.525], [1.754, 5.787, 7.627], [6.083, 5.442, 6.826], [7.925, 5.079, 10.292], [4.529, 0.645, 10.436], [0.398, 6.431, 8.336], [9.341, 2.633, 6.307], [5.554, 5.871, 10.892], [3.633, 3.271, 10.852], [2.081, 8.043, 5.612], [0.166, 2.857, 7.209], [4.703, 9.292, 6.202], [2.963, 4.373, 9.87], [6.062, 10.117, 6.714], [10.09, 9.16, 5.302], [4.1, 4.85, 12.885], [6.029, 2.026, 8.829], [4.217, 6.108, 11.801], [9.2, 10.286, 6.078], [0.778, 9.525, 9.563], [1.479, 3.782, 9.44], [0.853, 9.925, 11.112], [9.614, 5.577, 7.74], [10.444, 0.802, 11.581], [4.027, 3.261, 12.441], [9.7, 2.3, 9.527], [6.267, 6.156, 8.269], [4.29, 7.347, 12.816], [4.55, 5.86, 6.359], [2.408, 9.99, 11.556], [10.116, 6.56, 5.372], [7.469, 5.895, 6.052], [5.995, 3.833, 6.83], [8.076, 2.392, 7.287], [5.907, 0.54, 9.545], [4.91, 8.753, 10.837], [9.087, 5.544, 6.163], [9.559, 2.151, 11.102], [3.85, 4.76, 8.53], [0.021, 8.683, 11.809], [3.004, 5.784, 10.716], [7.268, 7.665, 10.135], [0.334, 6.998, 11.638], [6.465, 2.39, 7.312], [7.989, 2.037, 11.459], [0.401, 6.644, 9.967], [8.76, 4.838, 11.684], [6.349, 4.575, 19.997], [8.189, 0.603, 19.601], [4.59, 0.503, 21.688], [8.082, 1.765, 23.267], [2.56, 7.083, 19.252], [1.051, 5.771, 19.609], [2.91, 3.218, 18.248], [6.328, 2.916, 23.696], [0.969, 1.982, 17.885], [6.119, 8.545, 16.949], [9.828, 4.35, 22.164], [9.899, 1.798, 19.799], [4.589, 5.753, 21.682], [9.835, 0.474, 23.641], [1.078, 0.508, 21.683], [4.584, 7.012, 23.264], [0.96, 9.623, 17.939], [6.439, 9.859, 15.363], [9.837, 8.166, 23.694], [8.085, 8.481, 21.881], [4.586, 8.48, 21.875], [6.352, 10.257, 20.052], [6.243, 7.102, 19.848], [4.582, 1.765, 23.267], [6.492, 3.291, 16.133], [4.551, 6.063, 19.497], [8.101, 10.032, 17.856], [6.301, 3.57, 18.064], [5.007, 2.158, 18.612], [1.079, 1.765, 23.266], [9.856, 7.0, 19.291], [1.078, 3.232, 21.874], [1.081, 7.016, 23.261], [2.857, 9.736, 19.893], [9.634, 3.311, 16.281], [9.861, 3.309, 18.297], [6.338, 0.474, 23.639], [4.581, 3.227, 21.872], [2.831, 5.723, 23.626], [9.834, 9.602, 22.167], [8.077, 5.758, 21.684], [2.83, 4.346, 22.162], [8.079, 3.231, 21.876], [1.073, 5.756, 21.681], [2.463, 8.549, 16.05], [4.594, 7.407, 17.823], [5.526, 7.492, 15.31], [9.451, 8.528, 18.044], [2.836, 4.635, 20.069], [2.832, 8.163, 23.692], [10.018, 8.081, 16.204], [4.521, 0.522, 19.564], [9.835, 4.554, 20.032], [6.332, 5.723, 23.64], [7.703, 7.456, 17.667], [6.332, 8.164, 23.697], [2.998, 8.648, 18.033], [6.337, 9.598, 22.17], [8.09, 0.507, 21.685], [1.035, 0.645, 19.448], [7.889, 6.072, 19.55], [6.33, 4.35, 22.166], [4.605, 9.934, 17.799], [9.829, 2.917, 23.694], [2.832, 0.474, 23.634], [8.083, 7.013, 23.268], [2.831, 2.914, 23.692], [4.51, 4.685, 18.03], [9.763, 9.752, 19.951], [1.084, 8.482, 21.87], [9.828, 5.724, 23.636], [2.835, 9.598, 22.167], [4.579, 10.127, 13.079], [8.819, 9.993, 13.37], [5.57, 8.693, 13.885], [8.092, 5.07, 15.596], [2.767, 1.739, 19.668], [7.873, 2.22, 18.426], [7.748, 4.258, 12.877], [0.05, 0.208, 15.039], [3.215, 2.651, 16.437], [1.153, 4.532, 18.049], [0.815, 9.356, 15.945], [8.194, 1.294, 16.141], [8.07, 4.795, 18.003], [4.892, 1.541, 15.009], [1.438, 6.672, 12.706], [3.005, 6.594, 14.629], [1.206, 2.355, 15.243]]}, "structure_after_r2SCAN": {"cell_angstrom": [10.5, 10.5, 29.0], "elements": "O O Si O O O O Si Si O O Si O O O Si O O Si Si Si O O Si O O O Si O O Si Si O O O O O Si Si O O O Si Si O O Si O O Si O O O O O O O O O Si O Si Si O O O O Si Si O O Si O Hf O Hf O Hf Hf O O Hf Hf O O O O Hf O O O O O O O Hf O Hf O Hf O Hf O O Hf O O Hf O O O Hf O Hf O O O O O Hf O O O Hf O O O O Hf Hf O Hf Hf Hf O O O Hf O O O O O Hf O Sr Ga Sr O O O O O O Ga Sr O Sr O Sr Sr", "tags": "01110100010100111001001000001100110001001010111011101010000110101111011111221112112122221122211211111212211122222222111112111212122112122221122211111111111111111", "positions_angstrom": [[2.293, 9.936, 7.278], [6.775, 10.277, 10.668], [6.3, 8.735, 11.03], [9.733, 3.474, 11.74], [10.026, 10.475, 7.484], [9.259, 6.112, 12.063], [7.614, 9.796, 6.175], [3.198, 8.731, 6.684], [0.568, 2.601, 8.751], [2.796, 2.389, 13.06], [9.346, 1.275, 5.387], [3.836, 9.989, 11.38], [1.461, 1.271, 8.759], [9.196, 4.045, 5.518], [5.422, 2.431, 12.504], [6.673, 6.15, 9.841], [6.636, 8.476, 12.601], [6.15, 9.936, 8.33], [1.002, 10.329, 8.178], [7.02, 2.51, 12.493], [3.392, 6.002, 7.56], [3.493, 7.612, 7.837], [7.761, 1.524, 13.479], [0.441, 7.893, 5.884], [5.853, 1.203, 6.369], [0.282, 7.858, 7.525], [1.754, 5.787, 7.627], [6.083, 5.442, 6.826], [7.837, 5.035, 10.198], [4.363, 0.596, 10.266], [0.398, 6.431, 8.336], [9.341, 2.633, 6.307], [5.487, 5.876, 10.908], [3.717, 3.245, 10.682], [2.081, 8.043, 5.612], [0.166, 2.857, 7.209], [4.703, 9.292, 6.202], [2.937, 4.353, 9.826], [6.062, 10.117, 6.714], [10.09, 9.16, 5.302], [4.112, 4.71, 12.823], [6.029, 2.026, 8.829], [4.12, 6.018, 11.797], [9.2, 10.286, 6.078], [0.679, 9.459, 9.492], [1.448, 3.786, 9.435], [0.665, 9.826, 11.044], [9.614, 5.577, 7.74], [10.147, 0.644, 11.418], [3.938, 3.146, 12.292], [9.675, 2.326, 9.465], [6.267, 6.156, 8.269], [4.008, 7.246, 12.814], [4.55, 5.86, 6.359], [2.206, 10.005, 11.439], [10.116, 6.56, 5.372], [7.469, 5.895, 6.052], [5.995, 3.833, 6.83], [8.076, 2.392, 7.287], [5.824, 0.538, 9.524], [4.68, 8.689, 10.75], [9.087, 5.544, 6.163], [9.34, 2.041, 10.978], [3.85, 4.76, 8.53], [-0.057, 8.525, 11.752], [2.924, 5.73, 10.706], [7.15, 7.673, 10.152], [0.219, 6.833, 11.629], [6.465, 2.39, 7.312], [7.732, 2.107, 11.074], [0.346, 6.562, 9.96], [8.594, 4.716, 11.612], [5.42, 4.695, 19.42], [7.296, 0.652, 19.068], [3.692, 0.597, 21.122], [7.184, 1.859, 22.7], [1.756, 7.124, 18.857], [0.192, 5.842, 19.061], [1.932, 3.305, 17.664], [5.43, 3.01, 23.129], [0.144, 2.086, 17.386], [5.408, 8.401, 16.789], [8.93, 4.445, 21.598], [8.987, 1.865, 19.194], [3.691, 5.847, 21.116], [8.937, 0.569, 23.075], [0.181, 0.603, 21.117], [3.686, 7.107, 22.698], [0.217, 9.734, 17.391], [5.509, 9.764, 15.254], [8.94, 8.26, 23.128], [7.187, 8.575, 21.314], [3.689, 8.574, 21.309], [5.442, 10.33, 19.5], [5.437, 7.233, 18.984], [3.685, 1.859, 22.701], [5.55, 3.25, 15.594], [3.715, 6.084, 18.93], [7.222, 10.001, 17.399], [5.362, 3.603, 17.505], [3.994, 2.159, 17.82], [0.182, 1.86, 22.699], [9.143, 7.125, 18.715], [0.181, 3.327, 21.308], [0.183, 7.11, 22.694], [1.962, 9.834, 19.406], [8.682, 3.255, 15.776], [8.972, 3.366, 17.694], [5.441, 0.569, 23.072], [3.684, 3.321, 21.306], [1.934, 5.817, 23.06], [8.937, 9.697, 21.601], [7.18, 5.853, 21.117], [1.933, 4.44, 21.595], [7.182, 3.326, 21.31], [0.176, 5.85, 21.114], [1.675, 8.276, 15.671], [3.664, 7.365, 17.228], [5.313, 7.208, 15.137], [8.733, 8.688, 17.485], [1.957, 4.652, 19.482], [1.934, 8.257, 23.126], [9.131, 8.646, 15.509], [3.605, 0.619, 19.014], [8.907, 4.677, 19.459], [5.435, 5.818, 23.074], [7.184, 7.412, 17.16], [5.434, 8.259, 23.131], [2.142, 8.646, 17.601], [5.44, 9.693, 21.603], [7.192, 0.602, 21.119], [0.177, 0.753, 18.924], [7.144, 6.128, 18.911], [5.433, 4.444, 21.6], [3.681, 9.936, 17.354], [8.932, 3.011, 23.128], [1.934, 0.568, 23.068], [7.186, 7.107, 22.702], [1.933, 3.009, 23.126], [3.61, 4.762, 17.424], [8.932, 9.832, 19.383], [0.186, 8.577, 21.304], [8.931, 5.819, 23.07], [1.937, 9.693, 21.601], [4.289, 10.095, 12.922], [8.654, 9.743, 13.18], [5.135, 8.567, 13.757], [7.007, 5.239, 15.026], [1.895, 1.833, 19.151], [6.856, 2.239, 17.946], [7.463, 4.139, 12.689], [0.162, 0.293, 14.267], [2.149, 3.05, 15.765], [0.21, 4.646, 17.471], [0.304, 9.45, 15.412], [7.079, 1.295, 15.667], [7.159, 4.795, 17.433], [3.707, 1.273, 14.96], [1.242, 6.38, 12.724], [2.817, 6.201, 14.734], [0.27, 2.661, 14.36]]}, "run_times": ["melt and quench of 2 cells with the learned potential PET-MAD, 64 runs (161 atoms): 2,079 to 7,228 s each on 4 vCPUs (AMD EPYC, Intel Xeon).", "r²SCAN relaxation, 128 runs (161 atoms): 100 to 903 s each on 16 vCPUs (AMD EPYC, Intel Xeon).", "HSE06 single point, 4 runs (161 atoms): 386 to 603 s each on 16 vCPUs (AMD EPYC)."]}